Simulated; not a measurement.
{"formula": "Ca2ErPaSb4", "space_group": "P2/m", "property": "refractive index and optical absorption", "method": {"name": "r²SCAN+rVV10 by independent particles, moved to HSE06's gap, without excitons, local fields, phonons or spin–orbit coupling", "program": "our DFT code", "known_error": "We have no test with 4f electrons held in the core, and in our tests on 54 other crystals with direct gaps over 1.2 eV, it missed the refractive index measured below the gap by 3% on average."}, "notes": ["The remaining notes are on the crystal's structure and ground state.", "Few compounds of Pa have been made, so a missing competing phase is likelier than usual.", "Er is calculated as trivalent, with its 4f electrons held in the core, so their moment and levels are left out. Its PAW file is pslibrary's, regenerated with an added f projector that was set by agreement with VASP.", "Spin–orbit coupling, which is left out, splits the 5f bands of protactinium, and may change the band gap markedly.", "Without spin–orbit coupling, a narrow gap in r²SCAN+rVV10 of a compound of Sb, Te, Hg or Tl can be too wide as well as too narrow."], "caution": "Some of these results are doubtful; see the notes after them.", "structure": {"cell": {"a": 7.593, "b": 4.438, "c": 7.69, "beta": 109.28}, "sites": [["Ca", "1a", 0, 0, 0], ["Ca", "1e", 0.5, 0.5, 0], ["Er", "1f", 0, 0.5, 0.5], ["Pa", "1g", 0.5, 0, 0.5], ["Sb", "2m", 0.2489, 0, 0.7347], ["Sb", "2n", 0.2573, 0.5, 0.265]], "relaxed_in": "r²SCAN+rVV10", "starting_structure": "a calculated one from the Alexandria database"}, "values": {"refractive_index_at_long_wavelengths": 4.08, "electronic_permittivity": 16.7, "refractive_index_at_589_nm": 3.44, "refractive_index_at_589_nm_by_polarisation": {"perpendicular to the bc plane": 3.33, "along b": 3.61, "along c": 3.38}, "birefringence_at_long_wavelengths": 0.357, "birefringence_at_589_nm": 0.286, "abbe_number": null, "onset_of_direct_absorption_at_1_per_μm_eV": 0.68, "onset_above_band_gap_eV": 0.29, "onset_of_direct_absorption_at_10_per_μm_eV": 1.15, "direct_absorption_at_589_nm_per_μm": 45, "efficiency_of_an_ideal_solar_cell_0.5_μm_thick_by_direct_absorption_percent": 7.8}, "ground_state": {"method": "r²SCAN+rVV10", "program": "our DFT code", "energy_above_hull_meV_per_atom": 7, "magnetic_order_without_4f_moments": "none"}, "notes_on_the_results": {"notes": ["Every transition is moved up by 0.01 eV, which makes the least direct gap 0.38 eV, as in HSE06. That is also its band gap.", "The transition across r²SCAN+rVV10's least direct gap, at Γ, is weak: its Kane energy 2|p|²/m is 0.18 eV, as a mean over polarisations. The first transition at that point whose mean Kane energy is 1 eV or more lies 0.81 eV higher.", "Some polarisation reaches 1 per μm at 0.48 eV, and at 0.94 eV all of them do, a spread of 0.47 eV. The first polarisation lies at 50° from c and the last at 23° from c, 72° apart. In between, the strongest absorption falls back to 1.5 per μm, at 0.85 eV.", "Up to 7 eV, the mean ε₂, smoothed by 0.1 eV, has peaks of 19 at 1.6 eV and 11 at 4.8 eV.", "Light of 589 nm lies above the direct gap, so the index there is the real part of a complex one, which we haven't tested and which can change fast with the wavelength. The mean index doesn't rise from 656 nm to 486, where it is 3.40 and 2.73, so it has no Abbe number.", "Sunlight (AM1.5G) offers 67.1 mA/cm² above the band gap of 0.38 eV, of which a film 500 nm thick on a mirror, with no reflection at its front, absorbs 60.7. With only the radiative loss of a perfect absorber with that gap, a film's efficiency would be 7.8%.", "With Pa, spin–orbit coupling could lower the edge by anything from almost nothing to about 1.2 eV, and no value from this spectrum is corrected for that. If p, d or f levels of Pa and Sb form a band edge, spin–orbit coupling mixes them, which can brighten a weak or forbidden transition, though not one that parity forbids, and can shrink the spread between polarisations. The 4f electrons of Er are held in the core, so every transition from or to them is missing, and the real crystal can absorb light below these onsets. r²SCAN+rVV10 misplaces the f levels of Pa, so the transitions from or to them are unreliable.", "Spin–orbit coupling, which is left out, may take much of so narrow a gap or invert it, which would make this spectrum's edge false.", "The onsets share the error of HSE06's gap. We have no test on a narrow gap among heavy atoms with 4f electrons in the core, and in our tests on 56 compounds of Tl, Pb or Bi, HSE06 without spin–orbit coupling missed the measured gap by 0.5 eV on average, and was usually too wide.", "The remaining notes are on the crystal's structure and ground state.", "A further run in VASP shows that spin–orbit coupling may open, close or invert a gap in the ground state."]}, "run_times": {"this_property": ["Our DFT code, HSE06 single point with band energies (8 atoms, 54 k-points, bands at 7 k-points): 2.9 min on 16 vCPUs (Intel Xeon).", "Our DFT code, r²SCAN+rVV10 single point with independent-particle optics (8 atoms, 140 k-points, 70-point k-mesh for the optics, 123 bands, k·p interpolation between the k-points): 1.8 min on 4 vCPUs (Intel Xeon).", "Our DFT code, r²SCAN+rVV10 single point with independent-particle optics (8 atoms, 140 k-points, 1 k-point for the optics, 39 empty bands): 63 s on 4 vCPUs (Intel Xeon).", "Together these used 58 vCPU-minutes."]}}